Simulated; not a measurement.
{"material": "amorphous Si₆₄Al₂₅B₆P₅ oxide", "family": "silicate glasses and oxynitrides", "design": {"base": "Si", "second": "Al", "second_percent": 25, "third": "B", "third_percent": 6, "fourth": "P", "fourth_percent": 5, "nitrogen": 0}, "nominal_atomic_percent": {"Al": 8.71, "B": 2.09, "O": 65.16, "P": 1.74, "Si": 22.3}, "method": "One cell of this glass, which learned potentials quenched from the melt and DFT then relaxed. One cell's values scatter about the glass's. Springs kept the hot anions from pairing. So fast a quench leaves more disorder than a real glass has, and the composition may really crystallise or unmix. VASP then calculated the cells in r²SCAN+rVV10 at one k-point, without spin. A cell counts as relaxed if no force is over 0.15 eV/Å. A learned potential proposes how the ions follow a strain or a field, and directions in which it slides are pinned. That can leave one cell's modulus a fifth too high. The moduli are Voigt's averages, an upper bound. Neighbours are counted within 1.32 times the cation's usual distance to its three nearest anions, and their means are over the cations. The mean bond length averages each kind of bond's median. The formation energy is from the elements' crystals and molecules, whose runs had their own cutoff and k-meshes, with no correction. The electrons' responses are plain r²SCAN's. The spectrum is of independent electrons on a finer mesh, with the empty bands raised by HSE06's shift. Tauc's line is fitted where α is 30,000 to 200,000 per cm, and no gap is given where it ends well below the cells' lowest transitions. The index is at 633 nm, from ε∞ in a finite field, with that spectrum's dispersion.", "check_against_measurements": {"summary": "Against measurements on dense films and bulk glasses of oxides and oxynitrides, this method's mean error, and its root-mean-square error in a change, were: density 1% low and 5% (45 cases); Young's modulus 18% low and 21% (29 cases); index 1% high and 3% (34 cases); dielectric constant κ 3% low and 37% (76 cases); Tauc gap 13% low and 23% (31 cases, and 1 with no value). Over amorphous materials of all sorts, they were 1% high and 2% for 50 bond lengths, and 1% high and 13% for 53 coordination numbers. No formation energy or thermal conductivity was compared.", "properties": {"density": {"bar": "met", "least_change_taken_as_resolved": "12%"}, "Young's modulus": {"bar": "missed, with an error in a change of 21% (23% among films), against a bar of 11% and 64% for predicting no change", "least_change_taken_as_resolved": "26%"}, "refractive index": {"bar": "missed, with an error in a change of 4.1% among films, against a bar of 3.5% and 19% for predicting no change", "least_change_taken_as_resolved": "7%"}, "dielectric constant κ": {"bar": "missed, with an error in a change of 37% (45% among films), against a bar of 15% and 90% for predicting no change", "least_change_taken_as_resolved": "57%"}, "Tauc gap": {"bar": "missed, with an error in a change of 23%, against a bar of 9% and 39% for predicting no change", "least_change_taken_as_resolved": "26%"}, "mean bond length": {"bar": "missed, with an error in a change of 2.7% among films, against a bar of 2% and 22% for predicting no change", "least_change_taken_as_resolved": "4%"}, "mean coordination number": {"bar": "missed, with an error in a change of 13% (15% among films), against a bar of 10% and 69% for predicting no change", "least_change_taken_as_resolved": "17%"}}}, "atoms_in_the_cell": {"Al": 9, "B": 2, "O": 63, "P": 1, "Si": 22}, "density_g_per_cm3": 2.347, "mean_coordination": 4.029, "mean_bond_length_angstrom": 1.649, "formation_energy_ev_per_atom": -2.921, "static_dielectric_constant": 4.84, "refractive_index": 1.498, "tauc_gap_ev": 6.879, "electronic_dielectric_constant": 2.219, "hse06_gap_between_levels_at_gamma_ev": 5.91, "failures": ["It gave no elastic constants. They came out unstable, which this method's noise can cause."], "structure_from_the_learned_potential": {"cubic_cell_side_angstrom": 11.083, "positions_angstrom": {"Al": [[8.567, 4.131, 7.529], [8.547, 3.331, 10.314], [9.572, 9.44, 9.904], [9.338, 6.533, 6.098], [5.551, 0.321, 10.705], [7.382, 9.418, 1.146], [10.651, 6.891, 10.52], [4.569, 8.204, 6.219], [6.275, 5.198, 0.44]], "B": [[10.929, 8.706, 3.718], [4.586, 3.778, 1.896]], "O": [[8.153, 6.334, 2.129], [0.374, 8.239, 0.22], [10.218, 5.657, 0.598], [0.624, 9.488, 6.83], [5.94, 1.831, 10.012], [5.256, 3.27, 5.392], [10.03, 7.915, 3.044], [2.0, 9.051, 9.306], [8.004, 7.04, 4.626], [7.388, 3.523, 8.813], [1.824, 10.377, 0.71], [0.522, 5.814, 9.501], [2.558, 6.323, 0.961], [8.917, 7.727, 10.354], [0.939, 4.009, 7.555], [1.178, 8.504, 3.602], [6.609, 8.467, 11.062], [7.523, 2.816, 4.033], [9.852, 4.384, 2.898], [4.805, 0.829, 6.098], [9.564, 10.993, 6.666], [6.95, 5.928, 10.075], [9.811, 5.485, 7.526], [6.312, 5.103, 4.015], [8.232, 10.121, 8.889], [1.943, 7.324, 7.687], [5.293, 2.937, 2.751], [7.521, 8.822, 2.735], [7.997, 4.26, 0.722], [0.45, 1.64, 6.5], [4.262, 8.481, 7.862], [6.901, 1.331, 7.493], [3.695, 6.784, 9.785], [3.38, 9.647, 2.741], [6.815, 0.032, 0.832], [1.155, 5.405, 3.015], [9.419, 8.243, 6.465], [3.429, 8.831, 5.158], [0.64, 3.67, 4.875], [4.827, 2.85, 7.861], [8.961, 10.151, 0.525], [7.203, 0.426, 4.897], [4.219, 0.11, 0.642], [5.214, 6.485, 0.983], [2.786, 2.699, 6.163], [5.629, 6.963, 5.794], [5.763, 10.33, 9.277], [5.087, 3.951, 0.664], [6.495, 9.927, 6.921], [3.518, 4.411, 2.489], [8.51, 0.906, 2.452], [9.677, 1.433, 4.617], [3.752, 8.635, 0.396], [7.741, 5.351, 6.349], [9.844, 3.799, 9.229], [10.441, 9.699, 4.531], [10.995, 10.483, 9.951], [10.623, 8.174, 8.854], [9.125, 2.68, 6.795], [8.765, 1.743, 10.953], [6.889, 8.099, 8.551], [3.256, 6.966, 3.366], [10.475, 5.946, 4.949]], "P": [[6.848, 9.654, 8.462]], "Si": [[11.057, 4.849, 3.953], [0.993, 9.579, 10.698], [3.119, 7.821, 8.729], [2.793, 8.492, 3.726], [3.332, 9.994, 1.166], [6.372, 0.403, 6.282], [10.217, 9.596, 6.134], [7.33, 7.462, 10.052], [6.212, 2.374, 8.56], [0.867, 8.503, 8.056], [1.203, 3.05, 6.264], [4.335, 2.395, 6.374], [9.954, 1.441, 6.217], [8.446, 7.589, 3.128], [8.39, 0.596, 0.876], [10.967, 4.783, 8.512], [8.223, 1.367, 3.968], [9.154, 5.133, 1.621], [3.874, 7.024, 0.323], [6.07, 3.494, 4.028], [2.613, 5.754, 2.47], [6.791, 6.068, 5.211]]}}, "structure_relaxed_by_dft": {"cubic_cell_side_angstrom": 11.078, "positions_angstrom": {"Al": [[8.573, 4.141, 7.537], [8.546, 3.324, 10.305], [9.563, 9.431, 9.893], [9.334, 6.535, 6.094], [5.555, 0.316, 10.704], [7.38, 9.403, 1.138], [10.639, 6.892, 10.509], [4.605, 8.245, 6.229], [6.265, 5.179, 0.421]], "B": [[10.93, 8.71, 3.723], [4.582, 3.77, 1.892]], "O": [[8.15, 6.33, 2.132], [0.36, 8.24, 0.224], [10.194, 5.655, 0.58], [0.613, 9.506, 6.84], [5.947, 1.821, 10.01], [5.275, 3.256, 5.394], [10.024, 7.92, 3.049], [1.988, 9.041, 9.307], [8.006, 7.036, 4.631], [7.392, 3.515, 8.812], [1.826, 10.373, 0.71], [0.536, 5.823, 9.501], [2.552, 6.325, 0.963], [8.902, 7.719, 10.35], [0.941, 4.014, 7.547], [1.183, 8.5, 3.621], [6.595, 8.455, 11.056], [7.535, 2.821, 4.02], [9.847, 4.374, 2.888], [4.798, 0.819, 6.104], [9.544, 11.0, 6.666], [6.935, 5.911, 10.051], [9.817, 5.501, 7.519], [6.307, 5.106, 4.02], [8.224, 10.107, 8.877], [1.934, 7.328, 7.675], [5.293, 2.934, 2.754], [7.514, 8.819, 2.732], [7.984, 4.256, 0.715], [0.452, 1.637, 6.508], [4.253, 8.506, 7.866], [6.904, 1.323, 7.494], [3.687, 6.775, 9.772], [3.38, 9.633, 2.742], [6.822, 0.023, 0.823], [1.153, 5.4, 3.016], [9.415, 8.244, 6.463], [3.442, 8.831, 5.169], [0.632, 3.663, 4.873], [4.831, 2.85, 7.858], [8.962, 10.134, 0.517], [7.208, 0.429, 4.896], [4.225, 0.104, 0.649], [5.215, 6.47, 0.971], [2.791, 2.707, 6.154], [5.635, 6.976, 5.812], [5.761, 10.325, 9.273], [5.088, 3.929, 0.654], [6.482, 9.913, 6.919], [3.518, 4.411, 2.485], [8.515, 0.889, 2.452], [9.684, 1.438, 4.614], [3.744, 8.628, 0.388], [7.739, 5.35, 6.358], [9.828, 3.823, 9.216], [10.436, 9.707, 4.533], [10.984, 10.476, 9.939], [10.608, 8.165, 8.856], [9.124, 2.697, 6.785], [8.777, 1.74, 10.948], [6.875, 8.092, 8.545], [3.257, 6.959, 3.375], [10.458, 5.942, 4.937]], "P": [[6.84, 9.645, 8.46]], "Si": [[11.047, 4.84, 3.949], [0.986, 9.579, 10.698], [3.113, 7.82, 8.72], [2.798, 8.487, 3.741], [3.333, 9.985, 1.17], [6.371, 0.401, 6.278], [10.201, 9.606, 6.133], [7.316, 7.448, 10.045], [6.214, 2.369, 8.559], [0.854, 8.502, 8.05], [1.206, 3.048, 6.26], [4.336, 2.392, 6.371], [9.949, 1.449, 6.217], [8.442, 7.586, 3.131], [8.397, 0.589, 0.874], [10.972, 4.795, 8.507], [8.23, 1.368, 3.963], [9.143, 5.127, 1.617], [3.87, 7.015, 0.315], [6.077, 3.495, 4.025], [2.611, 5.752, 2.474], [6.786, 6.07, 5.219]]}}, "run_times": ["melt and quench on the learned potential PET-MAD-S 1.6 (with VASP's single points, to correct its pressure), 6 runs (97 to 103 atoms): 7,289 to 11,183 s each on 4 vCPUs (AMD EPYC).", "r²SCAN+rVV10 relaxation in VASP, 6 runs (97 to 103 atoms): 303 to 902 s each on 16 vCPUs (AMD EPYC, Intel Xeon).", "r²SCAN response to a field in VASP, 4 runs (97 to 103 atoms): 1,128 to 1,638 s each on 16 vCPUs (AMD EPYC).", "r²SCAN response to a field in VASP (again, by damped steps, as the Born charges had missed their sum rule), with no result: 2,712 s on 16 vCPUs (AMD EPYC).", "r²SCAN+rVV10 force constants in VASP, 4 runs (97 to 103 atoms): 414 to 672 s each on 16 vCPUs (AMD EPYC, Intel Xeon).", "r²SCAN+rVV10 elastic constants in VASP, 5 runs (98 to 103 atoms): 792 to 1,443 s each on 16 vCPUs (AMD EPYC, Intel Xeon).", "HSE06 levels in VASP, 4 runs (97 to 103 atoms): 130 to 241 s each on 16 vCPUs (AMD EPYC).", "r²SCAN optical spectrum in VASP, 4 runs (97 to 103 atoms): 548 to 636 s each on 16 vCPUs (AMD EPYC, Intel Xeon).", "r²SCAN response to a field in VASP (again, by damped steps, as the Born charges had missed their sum rule), 3 runs (97 to 103 atoms): 1,663 to 2,708 s each on 16 vCPUs (AMD EPYC).", "r²SCAN+rVV10 elastic constants in VASP, with no result: 1,209 s on 16 vCPUs (AMD EPYC)."]}